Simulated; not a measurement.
{"formula": "C6H4CdN6O8Pb2", "space_group": "C2/c", "property": "effective masses", "method": {"name": "r²SCAN+rVV10 without spin–orbit coupling or phonons, as the bare bands' conductivity masses, averaged over each edge's carriers at 300 K", "program": "The DFT code and BoltzTraP2 26.3.1", "known_error": "Without spin–orbit coupling, masses in compounds of Tl, Pb, Bi, Po or At can be far off, and in our tests on two lead chalcogenides were about four times the measured ones or more."}, "notes": ["A carrier's mass is the harmonic mean over directions.", "The distance to the next band is the least at one k-point, among the states within 0.1 eV of the edge.", "Spin–orbit coupling on its heavy atoms can change the masses markedly.", "Coordinates of k are in the reciprocal axes of the conventional cell.", "The remaining notes are on the crystal's structure and ground state.", "The gap in r²SCAN+rVV10 is typically 20 to 30% too narrow, by our tests.", "With spin–orbit coupling a gap in r²SCAN+rVV10 is usually too narrow, so it needn't be nearer the real one than the gap without."], "caution": "The crystal's structure or ground state is in some doubt; see the notes after the results.", "structure": {"cell": {"a": 15.945, "b": 6.865, "c": 11.97, "beta": 118.97}, "sites": [["Pb", "8f", 0.056, 0.2108, 0.1096], ["Cd", "4e", 0, 0.7608, 0.25], ["C", "8f", 0.1517, 0.4829, 0.9538], ["C", "8f", 0.1781, 0.0166, 0.459], ["C", "8f", 0.228, 0.3699, 0.8421], ["O", "8f", 0.0413, 0.1363, 0.6056], ["O", "8f", 0.08, 0.4993, 0.9696], ["O", "8f", 0.1002, 0.0723, 0.367], ["O", "8f", 0.2247, 0.285, 0.7469], ["N", "8f", 0.1456, 0.3987, 0.8486], ["N", "8f", 0.1845, 0.0751, 0.0616], ["N", "8f", 0.2389, 0.4524, 0.5466], ["H", "8f", 0.1052, 0.1943, 0.6386], ["H", "8f", 0.242, 0.3925, 0.6274]], "relaxed_in": "r²SCAN+rVV10", "starting_structure": "a measured one from the Crystallography Open Database"}, "values": {"electron_mass_mₑ": 2.7, "electron_masses_by_direction_mₑ": {"at 8° from the normal to the bc plane": 1.2, "at 8° from c": 5.9, "along b": 7.8}, "electron_density_of_states_mass_mₑ": 4.9, "effective_density_of_conduction_states_at_300_K_per_cm3": 2.7e+20, "conduction_bottom_at": "near k = (0.21, 0, −0.29)", "distance_to_the_next_conduction_band_eV": 0.04, "hole_mass_mₑ": 2.4, "hole_masses_by_direction_mₑ": {"at 16° from c": 1.8, "along b": 1.8, "at 16° from the normal to the bc plane": 7.1}, "hole_density_of_states_mass_mₑ": 3.3, "effective_density_of_valence_states_at_300_K_per_cm3": 1.5e+20, "valence_top_at": "Γ", "distance_to_the_next_valence_band_eV": 0.0}, "ground_state": {"method": "r²SCAN+rVV10", "program": "dft", "energy_above_hull_meV_per_atom": 0, "magnetic_order": "none"}, "notes_on_the_results": {"notes": ["The conduction band comes within 0.02 eV of its bottom at Γ too.", "The remaining notes are on the crystal's structure and ground state.", "The ground state's band edges weren't searched for again with spin–orbit coupling, so its gap with that may be too wide."]}, "run_times": {"this_property": ["r²SCAN+rVV10 single point with band energies, 7 runs (54 atoms, 24 k-points): from 13 s (bands at 2 k-points) to 90 s (bands at 320 k-points) on 16 vCPUs (AMD EPYC), summing to 5.3 min.", "BoltzTraP2, band interpolation and Boltzmann transport (54 atoms, 9 bands, 519 irreducible k-points): 28 s on 4 vCPUs (AMD EPYC).", "Together these used 87 vCPU-minutes."]}}